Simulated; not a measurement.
{"formula": "Pb3O4", "space_group": "Pbam", "property": "Seebeck coefficient against doping and temperature", "of": {"carriers": "electrons"}, "method": {"name": "Boltzmann equation at a constant relaxation time, on r²SCAN's bands with spin–orbit coupling", "program": "The DFT code and BoltzTraP2 26.3.1", "known_error": "In our only tests with gaps over 1 eV in r²SCAN, on three oxides and TiCoSb, whose gaps reach 2.2 eV, it fell short of all 14 measured coefficients, typically by a third. Our checks add no k-points between the lines that a note describes, so a value can occasionally be off by several times what they show, above all where many bands cross near an edge, as in a supercell."}, "notes": ["Each mass is that of one parabolic band with as many electrons and the same conductivity or Seebeck coefficient.", "The values without an axis are for grains of all orientations side by side.", "While one sign of carrier conducts, the coefficient depends on how the relaxation time changes with energy, and not on its length. The second set of values has scattering in proportion to the density of states, which in doped crystals missed measurements by more, nearly always falling short, and sometimes had the wrong sign.", "The highest power factor is sought among the dopings of 10¹⁷ to 10²¹ per cm³ that give the coefficient the carriers' own sign, and leave the Fermi level within 0.5 eV of the gap.", "Doping only moves the Fermi level in the static crystal's bands, which is crude at 10²¹ per cm³. Phonon drag and polarons are left out, and whether the crystal can be so doped or so heated isn't calculated.", "The remaining notes are on the crystal's structure and ground state.", "The gap in r²SCAN is typically 20 to 30% too narrow, by our tests."], "caution": "The crystal's structure or ground state is in some doubt; see the notes after the results.", "structure": {"cell": {"a": 6.951, "b": 9.947, "c": 3.449}, "sites": [["Pb", "2a", 0, 0, 0], ["Pb", "4h", 0.0069, 0.3099, 0.5], ["O", "4g", 0.1494, 0.1907, 0], ["O", "4h", 0.1561, 0.9078, 0.5]], "relaxed_in": "r²SCAN", "starting_structure": "a calculated one from the Materials Project"}, "values": {"net_doping_per_cm3": [1e+18, 1e+19, 1e+20, 1e+21], "seebeck_coefficient_microvolt_per_K": {"300 K": [-480, -284, -115, -33], "600 K": [-575, -378, -192, -63], "900 K": [-632, -436, -244, -88]}, "seebeck_coefficient_with_scattering_by_density_of_states_microvolt_per_K": {"300 K": [-430, -236, -73, -2], "600 K": [-515, -318, -133, -20], "900 K": [-566, -370, -179, -41]}, "seebeck_coefficient_by_axis_microvolt_per_K": {"a": {"300 K": [-480, -284, -115, -34], "600 K": [-575, -378, -192, -64], "900 K": [-631, -435, -244, -89]}, "b": {"300 K": [-475, -280, -110, -14], "600 K": [-563, -366, -178, -31], "900 K": [-610, -413, -220, -48]}, "c": {"300 K": [-484, -289, -121, -44], "600 K": [-587, -390, -205, -79], "900 K": [-650, -454, -263, -108]}}, "conductivity_over_relaxation_time_1e18_per_ohm_m_s": {"300 K": [0.047, 0.47, 4.4, 29], "600 K": [0.042, 0.42, 4.0, 28], "900 K": [0.037, 0.37, 3.5, 26]}, "conductivity_over_relaxation_time_by_axis_1e18_per_ohm_m_s": {"a": {"300 K": [0.038, 0.38, 3.6, 24], "600 K": [0.034, 0.34, 3.2, 23], "900 K": [0.03, 0.3, 2.9, 21]}, "b": {"300 K": [0.053, 0.52, 4.7, 24], "600 K": [0.044, 0.44, 4.1, 21], "900 K": [0.036, 0.36, 3.3, 19]}, "c": {"300 K": [0.05, 0.5, 4.8, 41], "600 K": [0.047, 0.47, 4.6, 40], "900 K": [0.045, 0.45, 4.4, 39]}}, "undoped_seebeck_coefficient_microvolt_per_K": {"600 K": 12, "900 K": -10}, "undoped_seebeck_coefficient_with_scattering_by_density_of_states_microvolt_per_K": {"600 K": 429, "900 K": 278}, "undoped_seebeck_coefficient_by_axis_microvolt_per_K": {"a": {"600 K": 294, "900 K": 197}, "b": {"600 K": -274, "900 K": -162}, "c": {"600 K": -37, "900 K": -92}}, "undoped_conductivity_over_relaxation_time_1e18_per_ohm_m_s": {"600 K": 1.4e-05, "900 K": 0.0017}, "undoped_conductivity_over_relaxation_time_by_axis_1e18_per_ohm_m_s": {"a": {"600 K": 1.5e-05, "900 K": 0.0018}, "b": {"600 K": 1.2e-05, "900 K": 0.0014}, "c": {"600 K": 1.5e-05, "900 K": 0.0019}}, "undoped_carriers_of_each_sign_per_cm3": {"600 K": 160000000000000.0, "900 K": 2.3e+16}, "fermi_level_above_the_conduction_band_bottom_eV": {"300 K": [-0.08, -0.02, 0.07, 0.3], "600 K": [-0.22, -0.1, 0.04, 0.29], "900 K": [-0.38, -0.2, -0.01, 0.27]}, "conductivity_mass_in_electron_masses": {"300 K": [0.6, 0.6, 0.64, 0.96], "600 K": [0.67, 0.67, 0.71, 1.0], "900 K": [0.76, 0.77, 0.8, 1.1]}, "seebeck_mass_in_electron_masses": {"300 K": [0.9, 0.9, 0.92, 1.1], "600 K": [0.94, 0.94, 0.97, 1.1], "900 K": [0.99, 0.99, 1.0, 1.0]}, "highest_power_factor_over_relaxation_time_1e10_W_per_m_K2_s": {"300 K": 5.9, "600 K": 16, "900 K": 26}, "doping_at_that_power_factor_per_cm3": {"300 K": 8e+19, "600 K": 2e+20, "900 K": 3e+20}, "seebeck_coefficient_at_that_power_factor_microvolt_per_K": {"300 K": -132, "600 K": -140, "900 K": -154}, "gap_of_these_bands_eV": 1.3}, "ground_state": {"method": "r²SCAN", "program": "dft", "energy_above_hull_meV_per_atom": 35, "magnetic_order": "none"}, "notes_on_the_results": {"notes": ["The bands have a gap of 1.30 eV, against a gap of 1.35 eV without spin–orbit coupling.", "Within 0.3 eV of their bottom, the conduction bands have minima at the zone-boundary point k = (0.5, 0, 0) (one valley, shared by 2 bands). Here k is in the reciprocal axes of the conventional cell. Valleys with a barrier of under 15 meV between them count as one. Where two bands cross, the interpolation can make the crossing look like a valley.", "The sums count the calculated bands' states within 1.2 eV of the band edges, with BoltzTraP2's limit on the Fermi function's argument (fd._FD_XMAX) set to 60. For the second set, our script finds the mean squared velocity at each energy in bins of 0.005 meV, on up to eight randomly shifted k-meshes.", "BoltzTraP2 interpolated the bands from 434 k-points that symmetry leaves distinct, and misses further points near the edges by about 1 meV. The crystal's lattice planes lie up to 9.9 Å apart, so each k-point near a band edge was put on a line of 12 across the zone, at right angles to those planes. As a check, the sums were repeated with lines of half as many, and with a Fourier series that is smoother from one line to the next, each time with other random shifts. That changes the given tables of Seebeck coefficients and conductivities by 5% or less, with a coefficient's size taken as at least 86 μV/K and at most 500.", "The undoped values hang on the gap, and the coefficient above all on the assumption that electrons and holes have the same relaxation time. At 900 K the two sets disagree even in its sign, so the bands alone don't settle it. At 600 and 900 K they hold only for a perfect crystal, since a real one's defects can outnumber so few carriers. At 300 K so few carriers cross the gap that they aren't given.", "The remaining notes are on the crystal's structure and ground state.", "The crystal lies 35 meV per atom above another structure of this formula, a measured one (COD 9012124) in space group P4_2/mbc."]}, "run_times": {"this_property": ["r²SCAN+SOC single point with band energies, 5 runs (14 atoms, 40 k-points): from 17 s (bands at 40 k-points) to 75 s (bands at 130 k-points) on 16 vCPUs, summing to 3.5 min.", "BoltzTraP2, band interpolation and Boltzmann transport, 3 runs (14 atoms, 7 bands): from 12 s (434 irreducible k-points) to 14 s (314 irreducible k-points) on 4 vCPUs (AMD EPYC), summing to 40 s.", "BoltzTraP2, band interpolation and search for valleys (14 atoms, 7 bands, 181 irreducible k-points): 3 s on 4 vCPUs (AMD EPYC).", "Together these used 59 vCPU-minutes."]}}